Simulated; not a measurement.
{"formula": "BaNb2O3(PO4)2", "space_group": "R-3c", "property": "elastic stiffness", "method": {"name": "r²SCAN, from the stresses under strains of about 1% with the atoms relaxed, at 0 K", "program": "dft", "known_error": "In our tests of r²SCAN on semiconductors and insulators without moments, the bulk modulus was typically 6% from the measured one (167 crystals), and the shear modulus 4%, mostly too high (57)."}, "notes": ["The constants are the independent ones, in Voigt's notation, with x along a and y in the plane of a and b.", "The first three moduli are a polycrystal's, as Hill's means of Reuss's and Voigt's bounds, and they give the sound speeds and the Debye temperature. The hydrostatic bulk modulus is a single crystal's, in the limit of zero pressure. The minimum conductivity is Cahill's estimate of what vibrations alone would carry in the same solid fully disordered, at high temperature, and isn't the crystal's.", "An elastically stable crystal can still have unstable vibrations.", "The remaining notes are on the crystal's structure and ground state.", "In a wide-gap oxide of Ti, V, Nb, Ta, Mo or W, the gap in r²SCAN is typically 0 to 15% below the measured edge of absorption, by our tests."], "structure": {"cell": {"a": 5.089, "c": 59.069}, "sites": [["Ba", "6b", 0, 0, 0], ["Nb", "12c", 0, 0, 0.0656], ["P", "12c", 0, 0, 0.2009], ["O", "12c", 0, 0, 0.1754], ["O", "18e", 0.3856, 0, 0.25], ["O", "36f", 0.0138, 0.4339, 0.3765]], "relaxed_in": "r²SCAN", "starting_structure": "a calculated one from the Materials Cloud three-dimensional crystals database, as copied in the data set Massive Atomic Diversity"}, "values": {"bulk_modulus_GPa": 46.6, "shear_modulus_GPa": 46.3, "young_modulus_GPa": 104, "poisson_ratio": 0.13, "elastically_stable": true, "elastic_constants_GPa": {"C11": 110, "C12": -8.5, "C13": 30.4, "C33": 97.4, "C44": 47.7, "C14": -11.0}, "density_g_per_cm3": 4.22, "hydrostatic_bulk_modulus_GPa": 46.2, "bulk_modulus_bounds_GPa": [46.2, 47.0], "shear_modulus_bounds_GPa": [43.9, 48.7], "universal_anisotropy_index": 0.57, "bulk_over_shear_modulus": 1.01, "young_moduli_along_x_y_z_GPa": [96.1, 96.1, 79.3], "linear_compressibilities_along_x_y_z_per_TPa": [8.29, 8.29, 5.09], "longitudinal_sound_speed_km_per_s": 5.07, "transverse_sound_speed_km_per_s": 3.31, "mean_sound_speed_km_per_s": 3.63, "debye_temperature_K": 451, "minimum_lattice_thermal_conductivity_W_per_m_K": 1.1}, "ground_state": {"method": "r²SCAN", "program": "dft", "energy_above_hull_meV_per_atom": 0, "magnetic_order": "none"}, "run_times": {"this_property": ["r²SCAN relaxation in a fixed cell for the elastic constants, 5 runs (32 atoms, 49 k-points): from 11 s (4 steps) to 29 s (8 steps) on 16 vCPUs (AMD EPYC), summing to 1.9 min."]}}